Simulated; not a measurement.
{"formula": "BaCaZr2O6", "space_group": "Imm2", "property": "Seebeck coefficient against doping and temperature", "of": {"carriers": "electrons"}, "method": {"name": "Boltzmann equation at a constant relaxation time, on HSE06's bands with spin–orbit coupling, as our own script fitted them to its levels and r²SCAN's", "program": "The DFT code and BoltzTraP2 26.3.1", "known_error": "In our only tests with gaps over 1 eV in r²SCAN, on three oxides and TiCoSb, whose gaps reach 2.2 eV, it fell short of all 14 measured coefficients, typically by a third."}, "notes": ["BoltzTraP2 interpolated the bands from 223 k-points that symmetry leaves distinct, and misses further points near the edges by about 2 meV.", "Each mass is that of one parabolic band with as many electrons and the same conductivity or Seebeck coefficient.", "The values without an axis are for grains of all orientations side by side.", "While one sign of carrier conducts, the coefficient depends on how the relaxation time changes with energy, and not on its length. The second set of values has scattering in proportion to the density of states, which in doped crystals missed measurements by more, nearly always falling short, and sometimes had the wrong sign.", "Doping only moves the Fermi level in the static crystal's bands, which is crude at 10²¹ per cm³. Phonon drag and polarons are left out, and whether the crystal can be so doped or so heated isn't calculated.", "The remaining notes are on the crystal's structure and ground state.", "The gap in r²SCAN is typically 20 to 30% too narrow, by our tests."], "caution": "The crystal's structure or ground state is in some doubt; see the notes after the results.", "values": {"net_doping_per_cm3": [1e+18, 1e+19, 1e+20, 1e+21], "seebeck_coefficient_microvolt_per_K": {"300 K": [-507, -313, -151, -73], "600 K": [-649, -453, -269, -130], "900 K": [-732, -534, -341, -172]}, "seebeck_coefficient_with_scattering_by_density_of_states_microvolt_per_K": {"300 K": [-437, -242, -73, -35], "600 K": [-542, -345, -163, -67], "900 K": [-620, -423, -234, -103]}, "seebeck_coefficient_by_axis_microvolt_per_K": {"a": {"300 K": [-500, -305, -139, -71], "600 K": [-635, -439, -256, -128], "900 K": [-722, -524, -333, -170]}, "b": {"300 K": [-547, -354, -200, -82], "600 K": [-704, -506, -315, -143], "900 K": [-766, -568, -371, -183]}, "c": {"300 K": [-502, -308, -143, -67], "600 K": [-635, -438, -254, -122], "900 K": [-717, -520, -328, -164]}}, "conductivity_over_relaxation_time_1e18_per_ohm_m_s": {"300 K": [0.031, 0.31, 2.9, 28], "600 K": [0.029, 0.29, 2.8, 27], "900 K": [0.028, 0.28, 2.8, 27]}, "conductivity_over_relaxation_time_by_axis_1e18_per_ohm_m_s": {"a": {"300 K": [0.042, 0.42, 3.7, 30], "600 K": [0.035, 0.35, 3.3, 30], "900 K": [0.032, 0.32, 3.2, 30]}, "b": {"300 K": [0.013, 0.13, 1.5, 24], "600 K": [0.018, 0.18, 1.9, 25], "900 K": [0.021, 0.22, 2.2, 25]}, "c": {"300 K": [0.039, 0.38, 3.5, 28], "600 K": [0.033, 0.33, 3.2, 28], "900 K": [0.03, 0.3, 2.9, 27]}}, "fermi_level_above_the_conduction_band_bottom_eV": {"300 K": [-0.09, -0.02, 0.06, 0.22], "600 K": [-0.24, -0.12, 0.01, 0.2], "900 K": [-0.42, -0.24, -0.06, 0.17]}, "conductivity_mass_in_electron_masses": {"300 K": [0.91, 0.91, 0.97, 1.0], "600 K": [0.99, 0.99, 1.0, 1.0], "900 K": [1.0, 1.0, 1.0, 1.0]}, "seebeck_mass_in_electron_masses": {"300 K": [1.1, 1.1, 1.3, 2.5], "600 K": [1.7, 1.7, 1.8, 2.5], "900 K": [2.1, 2.1, 2.2, 2.5]}, "highest_power_factor_over_relaxation_time_1e10_W_per_m_K2_s": {"300 K": 15, "600 K": 47, "900 K": 80}, "doping_at_that_power_factor_per_cm3": {"300 K": 1e+21, "600 K": 1e+21, "900 K": 1e+21}, "seebeck_coefficient_at_that_power_factor_microvolt_per_K": {"300 K": -73, "600 K": -130, "900 K": -172}, "with_a_coefficient_of_at_least_100_microvolt_per_K": {"highest_power_factor_over_relaxation_time_1e10_W_per_m_K2_s": {"300 K": 11}, "doping_at_that_power_factor_per_cm3": {"300 K": 4e+20}, "seebeck_coefficient_at_that_power_factor_microvolt_per_K": {"300 K": -100}}, "gap_of_these_bands_eV": 5.24}, "structure": {"cell": {"a": 5.873, "b": 8.176, "c": 5.823}, "sites": [["Ba", "2a", 0, 0, 0], ["Ca", "2b", 0, 0.5, 0.0279], ["Zr", "4d", 0, 0.2506, 0.5037], ["O", "2a", 0, 0, 0.4438], ["O", "2b", 0, 0.5, 0.6095], ["O", "8e", 0.2332, 0.2955, 0.2328]], "relaxed_in": "r²SCAN", "starting_structure": "a calculated one from the Materials Project"}, "ground_state": {"method": "r²SCAN", "program": "dft", "energy_above_hull_meV_per_atom": 44, "magnetic_order": "none"}, "notes_on_the_results": {"notes": ["The bands are r²SCAN's, corrected by a fit to HSE06's own levels at 56 k-points. Near the edges the fit misses a point that is left out of it by about 3 meV, on average.", "The bands have a gap of 5.24 eV, against a gap of 4.25 eV in r²SCAN with spin–orbit coupling.", "Within 0.3 eV of their bottom, the conduction bands have minima at Γ (one valley), at a point near k = (0.07, 0, 0) (2 valleys, in one spin–orbit branch, 0.07 eV higher) and at Γ (one valley, 0.17 eV higher). Here k is in the reciprocal axes of the conventional cell. Valleys with a barrier of under 15 meV between them count as one. Where the coupling parts the spins, a valley that is named for a point may lie beside it.", "The highest power factor is sought among the dopings of 10¹⁷ to 10²¹ per cm³ that give the coefficient the carriers' own sign, and leave the Fermi level within 0.5 eV of the gap. At 300, 600 and 900 K it is still rising at one of those limits. At 300 K its coefficient is under 100 μV/K in size, so the carriers' own conduction of heat would leave a poor thermoelectric.", "The remaining notes are on the crystal's structure and ground state.", "Learned potentials relaxed some other structures of this formula and put them higher, and DFT didn't calculate them, so one may still be lower."]}, "run_times": {"this_property": ["r²SCAN+SOC single point with band energies, 4 runs (10 atoms, 4×4×4 k-mesh): from 11 s (bands at 58 k-points) to 24 s (bands at 94 k-points) on 16 vCPUs, summing to 72 s.", "r²SCAN+SOC single point with band energies, 2 runs (10 atoms, 4×4×4 k-mesh): 15 s (bands at 8 k-points) and 33 s (bands at 4 k-points) on 4 vCPUs.", "Gaussian-process model of a hybrid's correction to the bands, 3 runs: 2 to 4 s each on 4 vCPUs (AMD EPYC), summing to 8 s.", "HSE06+SOC single point with band energies, 2 runs (10 atoms, 3×3×3 k-mesh, light settings): 56 s (bands at 20 k-points) and 88 s (bands at 28 k-points) on 16 vCPUs (AMD EPYC).", "BoltzTraP2, band interpolation and Boltzmann transport (10 atoms, 24 bands, 223 irreducible k-points): 14 s on 4 vCPUs (AMD EPYC).", "BoltzTraP2, band interpolation and search for valleys (10 atoms, 24 bands, 223 irreducible k-points): 6 s on 4 vCPUs (AMD EPYC).", "Together these used 63 vCPU-minutes."]}}